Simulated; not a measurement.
{"material": "amorphous HfAl₂O₅", "defect": "interstitial Ca", "method": "These results are calculated by density functional theory, in the hybrid HSE06 unless a key names another functional. The film is modelled by 6 periodic cells, with no surface, which were chosen from 8 for a low energy and a wide gap. First the learned potential PET-MAD-S 1.6 quenched them from the melt at about 70 K/ps, with springs to keep hot anions from pairing. r²SCAN then aged each by keeping whichever of over 100 local disturbances lowered it, and r²SCAN+rVV10 relaxed it to zero stress. Plain r²SCAN then relaxed its atoms once more. Each site is a random hollow of a cell. The film only relaxes about the defect, and isn't melted or annealed with it, so an impurity that was there during growth may be bonded otherwise. The search can move the defect by a bond or more, and to another place at each charge. Our plane-wave PAW DFT code relaxed each charge at fixed volume and spin, first in r²SCAN (500 eV) from distorted starts and from the neighbouring charges' structures, and then in HSE06 (450 eV) from the best of those, at the k-point (¼, ¼, ¼), with Γ too for the band edges. Spin–orbit coupling and zero-point motion are left out. Charged cells have Kumagai and Oba's correction, and vertical levels that of Gake et al., both in our own code, with the film's dielectric constants from perturbation theory in r²SCAN, at Γ in one to three of its cells.", "known_error": "In our tests, mostly on vacancies, H and main-group guests in oxides and nitrides, a site's thermodynamic level in HSE06 moved by 0.05 eV in VASP at the same structures (root mean square), by 0.2 in a cell four times as large, and by 0.2 with 60% more starts, which moved a mean of six sites by 0.1. Most hardly moved, and a few by 1 eV or more. Those starts moved HSE06's vertical levels by 0.4 eV, and formation energies in both HSE06 and r²SCAN by 0.2, apart from two sites in Si₃N₄. Where we compared them, HSE06's gaps of such cells lay from about 1.5 eV under measured ones (SiO₂ and AlN) to about 1 over (Nb₂O₅), so whether a level near an edge is in a real film's gap isn't settled.", "check_against_measurements": "In HSE06, eleven vertical levels in amorphous oxides were 0.9 eV from measured absorption, photoemission and detrapping energies (root mean square), which misses our bar of 0.6, though an absorption also has the attraction that these leave out. The error in a change was 1.2 eV, against 2.1 for predicting none. HSE06's thermodynamic levels in two silicate glasses failed against redox potentials in melts: under 80% of pairs were in order, and changes were worse than predicting none. A melt compensates each charge and these cells don't, and the errors follow the defect's charge, by about 1 eV for each unit.", "definitions": "A level is the Fermi level at which two relaxed charges are equal in energy, whatever barrier lies between them. A vertical level keeps the atoms of its first charge, and has no attraction between electron and hole. Each method's edges are its own highest filled and lowest empty levels of the same cell with nothing added. They can be tail states, and they and the film's own traps can lie on the miscoordinated atoms that a fast quench leaves. U is the level at which a charge gains an electron less that at which it loses one. It is given only at sites where every carrier is on or beside the defect, and the spin on the Ca changes in both steps with no bond between anions made or broken, so its mean needn't be the difference of the mean levels. A carrier counts as spread if under about half of it lies in a sphere of 15 atoms' volume. So small a cell can't hold a shallow, hydrogen-like state. A state with no unpaired electron is spin-restricted. Each method has its own state of each charge, which is the lowest that it found, except that one with a spread carrier has to be 0.7 eV lower to count, and one with a carrier trapped elsewhere 0.5 eV. Charges that weren't tried can be lower, as the film itself can trap further carriers. A bond is any contact within 0.45 Å of the covalent radii's sum that no third atom bridges at over 80°. Formation energies have the Fermi level at the method's own valence edge, and exchange atoms with fcc Ca. They leave out what the glass itself gained, where undoing the defect shows a gain. If the Ca held all the change, its formal valence would be the charge. An atom's spin or share is that in its Voronoi cell.", "charges_tried": ["+2", "+1", "0"], "site": "2 of 6", "place_angstrom": [9.68, 5.44, 3.19], "the_host_cells_atoms_by_number_of_bonds_in_r2scan": {"Al": {"4": 13, "5": 8, "6": 7}, "Hf": {"6": 6, "7": 7, "8": 1}, "O": {"2": 2, "3": 49, "4": 19}}, "structure_before_relaxing_made_from_the_r2scan_host": {"lattice_angstrom": [[10.732, -0.236, -0.228], [-0.23, 10.615, 0.02], [-0.227, 0.023, 10.949]], "positions_angstrom": {"Al1": [4.7, 9.43, 9.65], "Al2": [2.92, 1.14, 8.83], "Al3": [5.49, 3.4, 0.52], "Al4": [5.31, 6.59, 3.25], "Al5": [2.24, 4.52, 8.93], "Al6": [5.73, 9.26, 7.14], "Al7": [6.22, 8.2, 0.74], "Al8": [2.58, 7.55, 4.81], "Al9": [5.25, 9.54, 4.17], "Al10": [9.05, 7.23, 0.06], "Al11": [7.95, 2.32, 3.15], "Al12": [4.5, 2.11, 3.25], "Al13": [7.86, 7.38, 3.32], "Al14": [5.04, 6.18, 6.59], "Al15": [5.91, 1.43, 9.15], "Al16": [9.43, 2.27, 7.7], "Al17": [-0.6, 1.37, 5.15], "Al18": [4.65, 0.27, 1.13], "Al19": [2.67, 4.89, 3.55], "Al20": [5.08, 3.78, 8.22], "Al21": [10.55, 3.86, 3.59], "Al22": [0.62, 2.43, 10.45], "Al23": [8.09, 4.91, 1.52], "Al24": [1.06, 1.83, 2.57], "Al25": [8.66, 4.99, 9.36], "Al26": [5.43, 4.01, 4.84], "Al27": [6.66, 6.83, 8.88], "Al28": [0.74, 5.28, 6.14], "Hf29": [8.53, -0.19, 9.1], "Hf30": [0.55, 10.45, 7.16], "Hf31": [2.9, 3.01, 6.3], "Hf32": [6.69, 1.67, 5.87], "Hf33": [3.79, 6.57, 0.07], "Hf34": [2.6, 7.97, 8.03], "Hf35": [10.46, 7.96, 4.89], "Hf36": [9.47, 9.7, 1.72], "Hf37": [1.23, 9.52, 10.48], "Hf38": [2.37, 10.08, 3.18], "Hf39": [0.43, 5.35, 0.76], "Hf40": [8.85, 2.06, 0.38], "Hf41": [9.8, 7.6, 8.19], "Hf42": [8.47, 5.2, 6.17], "O43": [7.37, 1.32, 10.04], "O44": [5.61, 3.12, 9.79], "O45": [8.56, 1.0, 2.12], "O46": [9.34, 3.96, -0.15], "O47": [6.26, 10.12, 8.63], "O48": [1.96, 6.53, 0.77], "O49": [9.52, 6.05, 1.44], "O50": [4.96, 7.33, 1.59], "O51": [9.13, 8.64, 3.42], "O52": [10.24, 9.81, 8.72], "O53": [1.07, 6.51, 4.94], "O54": [5.51, 7.72, 10.0], "O55": [2.69, 1.59, 3.19], "O56": [4.2, 3.96, 3.42], "O57": [10.38, 6.22, 6.79], "O58": [1.9, 4.11, 4.96], "O59": [4.45, 4.78, 0.48], "O60": [4.18, 9.16, 7.9], "O61": [0.35, -0.11, 5.1], "O62": [10.02, 4.21, 5.24], "O63": [8.95, 3.92, 7.9], "O64": [4.89, 0.15, 2.99], "O65": [1.16, 4.1, 10.24], "O66": [5.64, 5.45, 8.22], "O67": [8.44, 1.53, 4.71], "O68": [5.61, 9.82, 0.44], "O69": [3.46, 6.46, 3.61], "O70": [-0.24, 8.7, 0.62], "O71": [7.01, 5.95, 2.56], "O72": [1.09, 4.65, 2.64], "O73": [3.33, 3.12, 8.55], "O74": [2.4, 1.25, 7.08], "O75": [1.44, 8.68, 6.45], "O76": [8.18, 8.29, 9.41], "O77": [8.15, 6.2, 7.97], "O78": [7.16, 3.35, 1.19], "O79": [6.3, 2.51, 3.73], "O80": [7.91, 8.2, 1.21], "O81": [7.03, 3.76, 5.82], "O82": [9.57, 8.8, 6.56], "O83": [0.73, 0.12, 2.37], "O84": [0.29, 2.5, 1.15], "O85": [4.73, 2.02, 1.36], "O86": [9.45, 0.06, -0.01], "O87": [5.92, 10.25, 5.67], "O88": [3.42, 6.95, 6.39], "O89": [2.99, 6.09, 9.05], "O90": [5.65, 2.14, 7.56], "O91": [9.93, 6.18, 9.88], "O92": [-0.16, 1.77, 6.82], "O93": [1.49, 4.33, 7.38], "O94": [4.53, 2.18, 5.2], "O95": [6.24, 8.18, 3.67], "O96": [9.89, 1.83, 9.33], "O97": [4.4, 0.63, 9.7], "O98": [8.98, 3.76, 2.75], "O99": [2.82, 10.04, 1.22], "O100": [1.99, 10.06, 8.61], "O101": [8.11, 1.12, 7.39], "O102": [6.15, 7.59, 7.14], "O103": [7.46, 5.95, 10.43], "O104": [1.76, 1.18, 10.21], "O105": [3.13, 8.56, 10.18], "O106": [1.31, 8.53, 3.74], "O107": [0.9, 7.92, 9.18], "O108": [0.13, 2.37, 3.92], "O109": [3.63, 9.02, 4.52], "O110": [5.69, 5.81, 4.9], "O111": [8.69, 6.62, 4.74], "O112": [4.43, 4.34, 6.48], "Ca113": [9.68, 5.44, 3.19]}}, "gap_in_hse06_ev": 5.89, "gap_in_r2scan_ev": 4.81, "levels": [{"charges": "+2/+1", "above_valence_edge_in_hse06_ev": 4.97, "below_conduction_edge_in_hse06_ev": 0.92, "above_valence_edge_in_r2scan_ev": 4.1, "notes_on_hse06": ["Here a carrier lies mainly on the film's atoms beyond the defect's first neighbours at charge +1, in a trap that the film has anyway or that the defect made."]}, {"charges": "+1/0", "above_valence_edge_in_hse06_ev": 4.19, "below_conduction_edge_in_hse06_ev": 1.7, "above_valence_edge_in_r2scan_ev": 3.46, "notes_on_hse06": ["Here a carrier lies mainly on the film's atoms beyond the defect's first neighbours at charge +1, in a trap that the film has anyway or that the defect made."]}, {"charges": "+2/0", "above_valence_edge_in_hse06_ev": 4.58, "below_conduction_edge_in_hse06_ev": 1.31, "above_valence_edge_in_r2scan_ev": 3.78}], "vertical_levels": [{"from_charge": "0", "to_charge": "+1", "above_valence_edge_in_hse06_ev": 2.49, "below_conduction_edge_in_hse06_ev": 3.4}], "states_in_hse06": [{"charge": "+2", "unpaired_electrons": 0, "lowest_of_the_charges_tried_at_fermi_levels": "below 4.58 eV", "formation_energy_in_r2scan_ev": -8.0, "correction_included_in_hse06_ev": 1.01, "bonds_of_the_added_Ca": "O at 2.13, O at 2.29, O at 2.30, O at 2.39, O at 2.47, O at 2.52, O at 2.71 Å", "unpaired_electrons_tried_in_either_method": [0], "starts": {"HSE06": 1, "r²SCAN": 8}, "largest_force_ev_per_angstrom": 0.031, "relaxed_positions_of_atoms_that_moved_over_0.15_angstrom": {"Hf35": [10.37, 8.02, 5.08], "Hf38": [2.47, 10.21, 3.21], "Hf39": [0.38, 5.0, 0.61], "O48": [1.9, 6.33, 0.75], "O51": [9.35, 8.37, 3.29], "O53": [0.98, 6.61, 4.86], "O61": [0.15, -0.15, 5.19], "O65": [1.15, 3.98, 10.09], "O70": [-0.17, 8.64, 0.77], "O82": [9.49, 8.84, 6.72], "O106": [1.37, 8.71, 3.88], "O111": [8.57, 6.73, 4.89], "Ca113": [11.45, 7.0, 2.26]}}, {"charge": "+1", "unpaired_electrons": 1, "carriers": "some trapped elsewhere in the film", "formation_energy_in_r2scan_ev": -3.9, "correction_included_in_hse06_ev": 0.38, "bonds_of_the_added_Ca": "O at 2.17, O at 2.31, O at 2.38, O at 2.38, O at 2.54, O at 2.61, O at 2.73 Å", "atoms_with_most_spin": [{"atom": "Hf38", "spin": 0.32, "from_the_added_atom_angstrom": 3.3, "bonds": "O at 2.02, O at 2.04, O at 2.14, O at 2.16, O at 2.20, O at 2.32 Å"}, {"atom": "Ca113", "spin": 0.15}, {"atom": "O99", "spin": 0.12, "from_the_added_atom_angstrom": 3.9, "bonds": "Al at 1.75, Hf at 2.04, Hf at 2.15 Å"}, {"atom": "Hf37", "spin": 0.11, "from_the_added_atom_angstrom": 3.7, "bonds": "O at 2.09, O at 2.10, O at 2.15, O at 2.18, O at 2.28, O at 2.30, O at 2.34 Å"}], "other_minima": [{"uncorrected_energy_over_this_in_hse06_ev": 0.27, "unpaired_electrons": 1}, {"uncorrected_energy_over_this_in_hse06_ev": 0.36, "unpaired_electrons": 1}], "unpaired_electrons_tried_in_either_method": [1], "starts": {"HSE06": 3, "r²SCAN": 13}, "largest_force_ev_per_angstrom": 0.014, "relaxed_positions_of_atoms_that_moved_over_0.15_angstrom": {"Al18": [4.76, 0.37, 1.01], "Hf35": [10.38, 8.02, 5.11], "Hf38": [2.5, 10.05, 3.04], "Hf39": [0.36, 4.99, 0.64], "O48": [1.89, 6.26, 0.75], "O51": [9.36, 8.38, 3.31], "O61": [0.11, -0.17, 5.25], "O65": [1.13, 3.99, 10.09], "O70": [-0.25, 8.62, 0.76], "O75": [1.34, 8.69, 6.62], "O82": [9.44, 8.82, 6.75], "O99": [2.92, 10.3, 1.06], "O106": [1.35, 8.72, 4.01], "O111": [8.59, 6.7, 4.88], "Ca113": [11.5, 7.07, 2.24]}}, {"charge": "0", "unpaired_electrons": 0, "carriers": "on or beside the defect", "lowest_of_the_charges_tried_at_fermi_levels": "above 4.58 eV", "formation_energy_in_r2scan_ev": -0.44, "bonds_of_the_added_Ca": "O at 2.15, O at 2.26, O at 2.28, O at 2.39, O at 2.44, O at 2.61, Al at 3.28 Å", "shortest_new_or_shortened_unbridged_contacts_between_the_films_cations": ["Al21–Hf39 at 2.96 Å"], "other_minima": [{"uncorrected_energy_over_this_in_hse06_ev": 0.9, "unpaired_electrons": 2, "carriers": "some trapped elsewhere in the film"}], "unpaired_electrons_tried_in_either_method": [0, 2], "starts": {"HSE06": 2, "r²SCAN": 21}, "largest_force_ev_per_angstrom": 0.047, "relaxed_positions_of_atoms_that_moved_over_0.15_angstrom": {"Al11": [8.02, 2.17, 3.27], "Al17": [-0.46, 1.52, 5.17], "Al19": [2.9, 4.67, 3.3], "Al21": [10.39, 4.01, 3.43], "Al24": [1.31, 2.19, 2.54], "Al26": [5.4, 4.13, 4.98], "Al28": [0.78, 5.32, 5.99], "Hf35": [10.39, 8.05, 5.07], "Hf36": [9.63, 9.87, 1.78], "Hf38": [2.46, 10.22, 3.21], "Hf39": [0.43, 4.83, 0.86], "O48": [1.84, 6.29, 0.91], "O51": [9.39, 8.47, 3.26], "O53": [1.02, 6.66, 4.86], "O55": [2.81, 1.62, 3.45], "O56": [4.55, 3.96, 3.4], "O58": [2.05, 4.22, 4.83], "O65": [1.12, 3.95, 10.09], "O67": [8.56, 1.55, 4.83], "O70": [-0.11, 8.71, 0.8], "O72": [2.06, 3.77, 2.03], "O75": [1.35, 8.72, 6.56], "O79": [6.39, 2.0, 3.73], "O82": [9.47, 8.86, 6.68], "O83": [0.86, 0.38, 2.37], "O93": [1.54, 4.4, 7.25], "O94": [4.63, 2.3, 5.24], "O98": [8.73, 3.72, 2.82], "O106": [1.37, 8.7, 3.84], "O108": [0.17, 2.51, 3.87], "Ca113": [11.28, 6.96, 2.3]}}]}